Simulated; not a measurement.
{"formula": "CsLi2Br3", "space_group": "Immm", "property": "relaxed structure and formation energy", "method": {"name": "r²SCAN+rVV10", "program": "dft"}, "notes": ["A learned potential took the relaxation's first steps, and DFT finished it. No distortion of lower symmetry was looked for, except any that an order of spins or orbitals brings, so the crystal may be unstable against one.", "The hull is built from a list of measured and predicted phases of these elements, in the same method. Most of those were relaxed by a learned potential and then loosely by DFT, which in a few left the potential's cell as it was.", "A label such as Br1 counts that element's sites, in the structure's order.", "The formation energy is relative to bcc Cs, bcc Li and solid Br₂.", "The relaxed crystal is itself among the listed phases, one from the Materials Project.", "The gap of a halide in r²SCAN+rVV10 is typically 25 to 35% too narrow, by our tests."], "values": {"formation_energy_eV_per_atom": -1.841, "energy_above_hull_meV_per_atom": 4, "cohesive_energy_eV_per_atom": 3.25, "band_gap_eV": 5.08, "gap_is_direct": true, "least_direct_gap_eV": 5.08, "density_g_per_cm3": 3.78, "volume_Å3_per_atom": 28.32, "magnetic_order": "none", "dimensions_of_bonding": 3, "is_polar": false, "nearest_neighbours_Å": {"Li–Br": 2.52, "Cs–Br": 3.63}, "neighbours": {"Cs": "8 Br (4 at 3.63 and 4 at 3.71 Å) [CsBr₈ cube]", "Li": "5 Br (1 at 2.52, 2 at 2.59 and 2 at 2.81 Å)", "Br1": "2 Li at 2.52 Å (180° apart) and 4 Cs at 3.63 Å", "Br2": "4 Li (2 at 2.59 and 2 at 2.81 Å) and 2 Cs at 3.71 Å"}, "shortest_distances_of_other_pairs_Å": {"Li–Li": 3.93}, "lowest_mixture_of_other_formulas": [{"formula": "Cs3Li2Br5", "space_group": "Imm2", "share_of_atoms": 0.556, "formation_energy_eV_per_atom": -1.931, "structure_is_from": "the Materials Project"}, {"formula": "LiBr", "space_group": "Fm-3m", "share_of_atoms": 0.444, "formation_energy_eV_per_atom": -1.736, "structure_is_from": "the Materials Project"}], "energy_above_that_mixture_meV_per_atom": 4}, "structure": {"cell": {"a": 4.655, "b": 5.577, "c": 13.09}, "sites": [["Cs", "2a", 0, 0, 0], ["Li", "4i", 0, 0, 0.3076], ["Br", "2c", 0.5, 0.5, 0], ["Br", "4j", 0.5, 0, 0.221]], "relaxed_in": "r²SCAN+rVV10", "before_relaxation": {"source": "a calculated one from the Materials Project", "space_group": "Immm", "cell": {"a": 4.664, "b": 5.644, "c": 13.226}, "sites": [["Cs", "2a", 0, 0, 0], ["Li", "4i", 0, 0, 0.3087], ["Br", "2c", 0.5, 0.5, 0], ["Br", "4j", 0.5, 0, 0.2209]]}}, "notes_on_the_results": {"notes": ["Through its 5 Br, Li shares edges with 4 Li, and corners with 5 Li (Li–Br–Li 128 to 180°). That count leaves out Cs.", "Another structure of this formula, one built by analogy with a form of CsLi₂Cl₃, in space group Pbcn, lies 4 meV per atom above the crystal, which counts as a tie, and its volume is about 5% larger.", "No moments survive from a start with parallel spins.", "The band gap is direct, at Γ."], "on_the_method": {"known_error": "On compounds with a large volume per atom in our tests, it missed measured formation enthalpies by 0.06 eV per atom and volumes by 1.7% on average. Its competing phases and elements may have used any of our builds. Put on one zero, their energies agreed within 0.13 meV per atom in nine of ten, but about one magnetic run in fifty ended in another state."}}, "run_times": {"relaxation_and_ground_state": ["r²SCAN+rVV10 single point, 2 runs (6 atoms): 4 s (48 k-points, spin-polarised) and 5 s (240 k-points) on 4 vCPUs (AMD EPYC 9R45).", "r²SCAN+rVV10 relaxation (6 atoms, 48 k-points, 6 steps): 8 s on 4 vCPUs (Intel Xeon 6975P-C).", "r²SCAN+rVV10 single point with band energies, 2 runs (6 atoms, 48 k-points): 5 s (bands at 4 k-points) and 10 s (bands at 78 k-points) on 4 vCPUs (Intel Xeon 6975P-C).", "Together these used 2.1 vCPU-minutes."]}}